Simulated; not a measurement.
{"formula": "Y2IrPtAl4", "space_group": "Amm2", "property": "optical response and colour of a metal", "method": {"name": "r²SCAN", "program": "dft", "known_error": "In our tests on 21 metals, its reflectance near 633 nm missed the measured one by 4 percentage points in the median, but by 19 to 28 in copper, TiN and AuAl₂, and in an earlier test by 38 in VN."}, "notes": ["The spectrum is that of independent particles, without local fields or spin–orbit coupling. The free electrons' damping isn't calculated, but taken as 0.1 eV. The transitions between bands are smeared by 0.1 eV, and their lifetimes, which would smooth peaks and dips, are left out.", "A reflectance is a flat surface's at normal incidence, and the colour is that of its mirror reflection in daylight. They and ε are means over polarisations. The film is free-standing and has that mean ε, and the sunlight is AM1.5G. The sphere is far smaller than the wavelength, and a value for a range is a mean over photon energy.", "The lowest plasmon is taken as the first energy at which ε₁ rises through zero with an ε₂ under 2, or under 5 if that zero is sharp. The strongest peak of energy loss can lie far higher. Over 8 eV ε₁ often grazes zero, so the plasmon can be many eV wide, and another zero could have counted. Its energy hasn't been tested against measurement."], "structure": {"cell": {"a": 7.044, "b": 4.185, "c": 10.356}, "sites": [["Y", "2a", 0, 0, 0], ["Y", "2b", 0.5, 0, 0.1308], ["Ir", "2a", 0, 0, 0.2784], ["Pt", "2b", 0.5, 0, 0.8505], ["Al", "4c", 0.1932, 0, 0.7201], ["Al", "4c", 0.3033, 0, 0.4102]], "relaxed_in": "r²SCAN", "starting_structure": "a calculated one from the Open Quantum Materials Database"}, "values": {"unscreened_plasma_energy_of_free_electrons_eV": 3.93, "least_unscreened_plasma_energy_over_polarisations_eV": 3.19, "polarisation_of_plasmon_and_onset": "along b", "lowest_plasmon_eV": 15.4, "interband_onset_eV": null, "reflectance_percent": {"450 nm": 46, "550 nm": 53, "633 nm": 57, "650 nm": 58}, "permittivity_at_633_nm": {"ε1": -2.1, "ε2": 22}, "interband_ε2": {"0.5 eV": 38, "0.75 eV": 30, "1 eV": 23, "1.25 eV": 19, "1.5 eV": 18, "2 eV": 20, "3 eV": 12, "5 eV": 8.7}, "plasmonic_quality_−ε1/ε2_at_633_nm": 0.1, "colour_CIELAB": {"L*": 78, "a*": 1, "b*": 6, "C*": 6}, "sunlight_absorbed_by_an_opaque_piece_percent": 45, "daylight_through_a_10_nm_film_percent": 27, "width_of_hyperbolic_range_eV": 0.0, "absorption_of_a_small_sphere_in_water_um2_per_um3": {"400 to 700 nm": 18, "700 to 1350 nm": 5.9}, "mean_interband_ε2_from_800_to_2500_nm": 25}, "ground_state": {"method": "r²SCAN", "program": "dft", "energy_above_hull_meV_per_atom": 29, "magnetic_order": "none"}, "notes_on_the_results": {"notes": ["The free electrons' plasma energy is 3.93 eV (3.2 along a, 4.8 along b and 3.6 along c). The plasmon is given for light polarised along b, where the crystal conducts best. That polarisation's ε₁ first rises through zero at 3.25 eV, but with an ε₂ of 6.4 that is too damped to count as a plasmon. The lowest zero that is sharp, or has little loss, is the plasmon at 15.40 eV.", "Up to 8 eV, the mean ε₂ of the transitions between bands has local peaks of 24 at 1.8 eV and 8.7 at 5.0 eV. For light polarised along b, the ε₂ of the transitions between bands is already over 1 at 0.3 eV, the lowest energy that is looked at, so no onset is given. A clear window, in which it stays under 1 just above the plasmon, is looked for only where the plasmon lies under 5 eV.", "At 633 nm, by axis, ε is −3.0 + 28i along a, −6.8 + 17i along b and 3.5 + 20i along c. Depending on the polarisation, it reflects 61% along a, 60% along b and 51% along c, a contrast of 9 points by the unrounded values.", "The absorption of a small sphere of it in water has no strong, clear peak between 0.5 and 5 eV, but rises to 50 μm² per μm³ by 5 eV. The sphere's plasmon needs ε₁ near −3.5 and a small ε₂.", "From 0.98 eV to 3.08 eV, ε₁ is negative for one polarisation and positive for another, and that is the widest of several such stretches. But to count as hyperbolic it has to be larger in size than ε₂ in both, and no such range is 0.05 eV wide. Within that stretch it comes nearest at 1.83 eV, where ε is 5.9 + 30i along a, −6.3 + 21i along b and 6.2 + 22i along c."]}, "run_times": {"this_property": ["r²SCAN single point with independent-particle optics (8 atoms, 480 k-points, 240-point k-mesh for the optics, 101 bands, k·p interpolation between the k-points): 55 s on 4 vCPUs (AMD EPYC)."]}}